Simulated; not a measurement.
{"formula": "C17H12F4O", "space_group": "P-1", "property": "Bader charges", "method": {"name": "r²SCAN+rVV10, with Bader's analysis of the density", "program": "our DFT code", "known_error": "In our tests on over 100 crystals, our DFT code's and VASP's mean charges of an element differed by 0.01 e in the median, and by about 0.3 e at most, in perchlorates, where our DFT code's match a calculation with all the electrons."}, "notes": ["Sites are numbered by element in the order of the structure's list, and are given only where an element's atoms differ by 0.05 e or more.", "A Bader charge is not an oxidation state: in a salt it's usually smaller, and in an alloy it also counts how the atoms share the space.", "Our own script averages the atoms' charges, and gives any maximum of the density on a bond between two like atoms of a non-metal or metalloid to those atoms.", "The remaining notes are on the crystal's structure and ground state.", "In a crystal of molecules, the gap in r²SCAN+rVV10 was typically 35 to 45% narrower than by G₀W₀ in our tests."], "structure": {"cell": {"a": 7.546, "b": 8.445, "c": 11.033, "alpha": 98.39, "beta": 109.24, "gamma": 91.38}, "sites": [["C", "2i", 0.0512, 0.2751, 0.0632], ["C", "2i", 0.0994, 0.1127, 0.6522], ["C", "2i", 0.1119, 0.3183, 0.9653], ["C", "2i", 0.1154, 0.3608, 0.1881], ["C", "2i", 0.1312, 0.265, 0.601], ["C", "2i", 0.1621, 0.134, 0.7985], ["C", "2i", 0.2404, 0.4523, -0.0012], ["C", "2i", 0.245, 0.495, 0.2227], ["C", "2i", 0.3035, 0.5385, 0.1232], ["C", "2i", 0.3102, 0.5839, 0.3489], ["C", "2i", 0.3597, 0.7149, 0.6795], ["C", "2i", 0.3637, 0.0324, 0.259], ["C", "2i", 0.3677, 0.6611, 0.4576], ["C", "2i", 0.4244, 0.8045, 0.8036], ["C", "2i", 0.4266, 0.1219, 0.3831], ["C", "2i", 0.4334, 0.7512, 0.5844], ["C", "2i", 0.4383, 0.0691, 0.1656], ["H", "2i", 0.0498, 0.9307, 0.3868], ["H", "2i", 0.0571, 0.362, 0.6346], ["H", "2i", 0.0794, 0.2457, 0.4948], ["H", "2i", 0.1507, 0.0204, 0.8326], ["H", "2i", 0.1767, 0.016, 0.6208], ["H", "2i", 0.2811, 0.304, 0.634], ["H", "2i", 0.2528, 0.6164, 0.655], ["H", "2i", 0.2564, 0.9342, 0.2347], ["H", "2i", 0.3068, 0.1874, 0.8428], ["H", "2i", 0.3687, 0.0954, 0.4563], ["H", "2i", 0.3672, 0.7753, 0.8764], ["H", "2i", 0.3884, -0.001, 0.0687], ["O", "2i", 0.0382, 0.2411, 0.8419], ["F", "2i", 0.0497, 0.3141, 0.2767], ["F", "2i", 0.0756, 0.8502, 0.9655], ["F", "2i", 0.2953, 0.5028, 0.9063], ["F", "2i", 0.4179, 0.6709, 0.1476]], "relaxed_in": "r²SCAN+rVV10", "starting_structure": "a measured one from the Crystallography Open Database"}, "values": {"mean_charges_e": {"C": 0.2, "H": 0.04, "O": -1.14, "F": -0.68}, "charges_of_unlike_sites_e": {"C1": 0.58, "C2": 0.05, "C3": 0.72, "C4": 0.61, "C5": -0.02, "C6": 0.42, "C7": 0.58, "C8": 0.18, "C9": 0.6, "C10": -0.12, "C11": -0.02, "C12": -0.03, "C13": -0.18, "C14": -0.03, "C15": -0.03, "C16": 0.09, "C17": -0.04, "H1": 0.01, "H2": 0.02, "H3": 0.02, "H4": 0.04, "H5": 0.02, "H6": 0.01, "H7": 0.08, "H8": 0.09, "H9": 0.04, "H10": 0.06, "H11": 0.06, "H12": 0.05}, "mean_basin_volumes_Å3": {"C": 9.8, "H": 6.8, "O": 12.9, "F": 15.2}}, "ground_state": {"method": "r²SCAN+rVV10", "program": "our DFT code", "energy_above_hull_meV_per_atom": 318, "magnetic_order": "none"}, "notes_on_the_results": {"notes": ["The remaining notes are on the crystal's structure and ground state.", "Its volume ends 6% smaller than in the measured structure from which it began. The calculation leaves out thermal and zero-point expansion."]}, "run_times": {"this_property": ["Our DFT code, r²SCAN+rVV10 single point with Bader charges (68 atoms, 72 k-points): 67 s on 16 vCPUs (Intel Xeon)."]}}